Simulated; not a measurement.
{"formula": "HfZrPt", "space_group": "Pnma", "property": "electric field gradients and quadrupole couplings", "method": {"name": "r²SCAN", "program": "dft", "known_error": "These runs use's own PAW data, which differ from the ground state's."}, "notes": ["The gradients are for atoms at rest. Vzz is the tensor's principal value of largest size. A coupling is the size of eQVzz/h, for the isotope's tabulated quadrupole moment Q (Stone, IAEA, INDC(NDS)-0833, 2021).", "Spin–orbit coupling is left out, which can move the gradients at and beside Hf and Pt. In our tests it moved some heavy elements' by next to nothing, and Bi's in Bi₂Se₃ by over half.", "We haven't compared a gradient at Pt with measurement, so the known error doesn't cover it."], "caution": "Some of these results are doubtful; see the notes after them.", "structure": {"cell": {"a": 6.734, "b": 4.528, "c": 8.097}, "sites": [["Hf", "4c", 0.1553, 0.25, 0.0821], ["Zr", "4c", 0.0122, 0.25, 0.6779], ["Pt", "4c", 0.2576, 0.25, 0.4086]], "relaxed_in": "r²SCAN", "starting_structure": "a guess, made by putting other elements into another crystal's structure, and relaxing or resizing it with learned potentials"}, "values": {"sites": {"Hf": {"Vzz_1e21_V_per_m2": 14.4, "asymmetry": 0.06, "isotope": "177Hf", "quadrupole_coupling_size_MHz": 1172, "highest_NQR_line_MHz": 251}, "Zr": {"Vzz_1e21_V_per_m2": -5.35, "asymmetry": 0.01, "isotope": "91Zr", "quadrupole_coupling_size_MHz": 22.8, "highest_NQR_line_MHz": 6.83}, "Pt": {"Vzz_1e21_V_per_m2": 12.2, "asymmetry": 0.43, "Vzz_axis": "towards a neighbouring Hf"}}}, "ground_state": {"method": "r²SCAN", "program": "dft", "energy_above_hull_meV_per_atom": 0, "magnetic_order": "none"}, "notes_on_the_results": {"notes": ["By Löwdin's projections in the DFT code, Pt's d orbitals hold 8.77 electrons, and dxy + dx²−y² − (dxz + dyz)/2 − dz² is −0.01, with z along the axis of Vzz. These counts move charge from anions to cations, so they compare only between sites with like neighbours, and to about 0.03 electron. A positive imbalance makes Vzz more positive, but uneven p orbitals, which aren't counted, often outweigh it.", "The gradient at Pt is what is left of large parts that cancel.", "At Hf and Zr, a coarser mesh of k-points may change the gradient by up to a quarter, or by 0.04 × 10²¹ V/m² where it is small.", "The remaining notes are on the crystal's structure and ground state.", "Learned potentials relaxed some other structures of this formula and put them higher, and DFT didn't calculate them, so one may still be lower."]}, "run_times": {"this_property": ["r²SCAN single point with electric field gradients (12 atoms, 756 k-points): 5.3 min on 4 vCPUs (Intel Xeon).", "r²SCAN single point with electric field gradients on a coarser k-mesh as a check (12 atoms, 360 k-points): 38 s on 4 vCPUs (Intel Xeon).", "r²SCAN single point (12 atoms, 360 k-points): 18 s on 16 vCPUs (AMD EPYC).", "Together these used 28 vCPU-minutes."]}}